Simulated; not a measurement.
{"formula": "AgAlO2", "space_group": "Pna2_1", "property": "point defect", "of": {"defect": "Cl on O's site", "site": ["O", "4a", 0.1217, 0.1735, 0.4355]}, "method": {"name": "r²SCAN supercell at one k-point, searched from several starting structures in PBEsol, corrected for its size, and set against HSE06's band edges", "program": "VASP 6.6.1, with our DFT code for the band edges and the permittivity, and pydefect 0.10.1 for the correction", "known_error": "Twenty donors' levels were 0.15 eV from measured ones on average, but the seven deeper than 0.1 eV were 0.4 off and the worst 1.4; formation energies were 0.5 eV off for Schottky and Frenkel pairs, nearly all in halides, and a like calculation of neutral oxygen vacancies was 0.8 eV off."}, "notes": ["Only the nearest neighbours are listed, so longer bonds may be left out.", "The remaining notes are on the crystal's structure and ground state.", "A real form can lie above another if it is made at high pressure or temperature. DFT can also misrank two forms, as r²SCAN puts rutile above anatase, and hcp Co above bcc.", "r²SCAN puts Cu's and Ag's filled d levels too high, so such a compound's gap is typically 0.8 to 1.5 eV too narrow, and can close."], "caution": "Some of these results are doubtful; see the notes after them.", "structure": {"cell": {"a": 5.395, "b": 6.97, "c": 5.417}, "sites": [["Ag", "4a", 0.053, 0.135, 0], ["Al", "4a", 0.0643, 0.6245, -0.0002], ["O", "4a", 0.0313, 0.5682, 0.3145], ["O", "4a", 0.1217, 0.1735, 0.4355]], "relaxed_in": "r²SCAN", "starting_structure": "a measured one from the Crystallography Open Database"}, "values": {"host_band_gap_eV": 2.39, "stable_charges": [1, 0], "transition_levels": [{"charges": "+1/0", "above_valence_band_eV": 2.32, "below_conduction_band_eV": 0.07, "kind": "shallow donor"}], "formation_energy_with_fermi_level_at_valence_band_top_eV": {"+1": 1.32, "0": 3.64}, "formation_energy_with_fermi_level_in_mid_gap_eV": 2.52, "growth_for_these_energies": {"chemical_potentials_from_elements_at_0_K_eV": {"Cl": -1.22, "O": -0.3}, "in_equilibrium_with": ["the phases into which the crystal would decompose, in its place", "solid Al₂O₃ from the Materials Project", "solid AgCl from the Materials Project", "solid Ag₃O from the Materials Project"]}}, "ground_state": {"method": "r²SCAN", "program": "our DFT code", "energy_above_hull_meV_per_atom": 83, "magnetic_order": "none"}, "notes_on_the_results": {"notes": ["Charges from +1 to −1 were calculated, in a supercell of 64 atoms whose images lie 10.3 Å apart. There, at one mean-value k-point, away from Γ, VASP relaxed eight defect structures with PBEsol, and then, with r²SCAN, the best at each charge that the defect held. A relaxation stops, often at its first step in the second functional, once it is predicted to gain under 4 meV more in the first or 8 meV in the second, and that gain is counted. One that runs out of steps may have up to 50 meV left. The size correction (after Kumagai and Oba) uses a static permittivity of 7.6 to 9.8 by axis. Of two sites it is on the one that is lowest at a charge of +1, by 0.10 eV in PBEsol. Its other charges were started only there, and on another site its levels may differ.", "Aligned by the mean electrostatic potential, HSE06's valence-band top lies 0.87 eV below r²SCAN's, and its conduction-band bottom 0.27 eV above r²SCAN's, whose gap is 1.25 eV with the supercell's settings. Unless it is said below, a deep level stays put while those edges move, so its depth changes by that edge's shift.", "The level (+1/0) is shallow: no deeper state of its electron was found by a search that began in PBEsol, and a hydrogen-like model with a calculated band mass of 0.39 free-electron masses binds it by roughly 0.069 eV.", "At a charge of +1, it has 2 Al at 2.27 Å and 2 Ag at 2.63 Å, where O had 2 Al at 1.76 Å and 2 Ag at 2.37 to 2.40 Å, and lies 0.4 Å off the site.", "By these energies the crystal can't form from O₂ at 1000 K and 1 bar (−1.10 eV for O), so, of the growths that its competing phases allow, the one that needs the least of that gas is taken, whether or not it is the best. These energies put the crystal 24 meV per atom above its competing phases of other formulas, which is within the functional's error, so it is taken as level with them, which narrows the chemical potentials' range or fixes them.", "At a charge of −1 the extra electrons spread widely from each of the search's usual starting structures that settled in PBEsol, whose conduction band lies too low. So three distorted starting structures were relaxed again at a k-point where that band lies 1.06 eV higher. None gave a settled structure with those electrons localised in the gap. A DX centre isn't ruled out.", "The remaining notes are on the crystal's structure and ground state.", "The crystal lies 83 meV per atom above another structure of this formula, a measured one (COD 1509232) in space group P6_3/mmc."]}, "run_times": {"this_property": ["Our DFT code, r²SCAN single point (16 atoms, 54 k-points): 9 s on 4 vCPUs (AMD EPYC).", "Our DFT code, HSE06 single point (16 atoms, 90 k-points): 58 s on 16 vCPUs (AMD EPYC).", "Our DFT code, r²SCAN single point with band energies (16 atoms, 108 k-points, bands at 4 k-points): 19 s on 4 vCPUs (AMD EPYC).", "Our DFT code, r²SCAN DFPT Γ-point phonons, permittivity and Born charges with their ground state (16 atoms, 96 k-points, further k-points of its own for the field's response): 84 s on 16 vCPUs (AMD EPYC).", "pydefect, finite-size charge corrections, 7 runs: 2 to 3 s each on 4 vCPUs (AMD EPYC), summing to 19 s.", "Its runs, timed or not, include those on the perfect crystal, and any on an element, but not those behind its hull of competing phases."]}}